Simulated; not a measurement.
{"guest": "Rh", "face": "Ir(211)", "about": "Rh in place of Ir, from the face inwards. That bears on whether it gathers at the face of a growing film of Ir, or is buried in it. The face was cut from the crystal with a = 3.86 Å. It has (111) terraces three atoms wide, between (100) steps.", "method": "Plane-wave PAW DFT in VASP 6.6.1, with its usual datasets at 450 eV. rev-vdW-DF2 made the structures, from the proposals of the learned potential PET-MAD. RPBE, BEEF-vdW and r²SCAN+rVV10 are single points on those, with all lengths scaled to each one's own lattice. The face is an ideal one, in a small cell with no other defect, and energies are electronic unless they say otherwise. The slab is Ir56, 10.1 Å thick with its lowest 16 atoms held, in a cell of 0.73 nm² by 23.7 Å. Its k-mesh is 3×3 for structures and 4×4 shifted for energies, which are extrapolated from a Gaussian smearing of 0.2 eV, and have a dipole correction. The slab's runs have no spin, and each state was tested for a magnet from one start in rev-vdW-DF2. Against rev-vdW-DF2's, lengths are +0.7% in RPBE, +0.6% in BEEF-vdW, -0.4% in r²SCAN+rVV10. The guest is counted from solid Rh, and the atom that it replaces from solid Ir.", "search": "One Ir atom was replaced in each of 4 of its planes. At each site, PET-MAD relaxed 32 starts up to 1.5 Å off the site, and DFT the lowest one or two that stayed within 2.4 Å of it and left the other atoms on theirs. Any structure in which whole planes of the film had slid was set aside, even if lower, since these values are for the unfaulted film. The guest may be lower between the atoms, on top of the face, or where a neighbour has filled the site, none of which is sought here, and nor is any barrier.", "known_errors": ["Our check against measurements, mostly quoted ones, had only lone atoms in pure metals, with no halogen and only two on a lattice site. It added the interstitials' zero-point energies. For the deepest H's energy against the enthalpy of solution in the bulk, in 14 cases (H), rev-vdW-DF2 was off by a mean 0.11 eV (24% of their mean size), and by 21% in the changes between them, which met our mark. The first figure is 42% in RPBE, 52% in BEEF-vdW and 23% in r²SCAN+rVV10. For the face's state against the deepest, beside the enthalpy of segregation, in 15 cases (C, S, Si and H), rev-vdW-DF2 was off by a mean 0.29 eV (23% of their mean size), and by 56% in the changes between them, which missed our mark. The first figure is 25% in RPBE, 25% in BEEF-vdW and 30% in r²SCAN+rVV10. Those on a lattice site were off by 0.70 eV (50%) and 0.75 eV (79%), against measurements that we had marked beforehand as weak.", "In random samples, the differences between a case's states and tops moved by a mean 0.01 eV (1% of their mean size) and at most 0.10 eV, in 174 cases, with two more k-points each way in rev-vdW-DF2. Lone atoms' formation energies then moved by a mean 0.01 eV (1% of their mean size) and at most 0.14 eV, in 171 cases. The Bader charges' grid wasn't tested.", "Our DFT code, a second code with its own datasets, differed on the energies between states and tops by a mean 0.02 eV (1% of their mean size) and at most 0.14 eV, in 122 cases, and in r²SCAN+rVV10 by a mean 0.02 eV (1% of their mean size) and at most 0.15 eV, in 122 cases. It didn't repeat the formation energies.", "On lattice sites, a larger slab moved those differences in rev-vdW-DF2 by a mean 0.11 eV (13% of their mean size) and at most 0.53 eV, in 18 cases, and the formation energies by a mean 0.09 eV (5% of their mean size) and at most 0.59 eV, in 20 cases.", "Between the atoms, a larger slab moved those differences in rev-vdW-DF2 by a mean 0.08 eV (4% of their mean size) and at most 0.37 eV, in 9 cases, and the formation energies by a mean 0.05 eV (4% of their mean size) and at most 0.20 eV, in 9 cases.", "With three times the starts, on the same potential, 1 of 119 states and 1 of 15 tops were new or over 0.05 eV lower."], "sites": [{"site_under_the_outermost_atoms_Å": 0.0, "the_guest_lies": "in the site", "formation_energy_eV": {"rev-vdW-DF2": -0.35, "RPBE": -0.35, "BEEF-vdW": -0.37, "r²SCAN+rVV10": -0.35, "range": "0.02 eV, 6% of their mean size", "signs": "agree"}, "energy_over_that_at_4.6_Å_eV": {"rev-vdW-DF2": -0.28, "RPBE": -0.28, "BEEF-vdW": -0.31, "r²SCAN+rVV10": -0.27, "range": "0.04 eV, 14% of their mean size", "signs": "agree"}, "in_rev-vdW-DF2": {"move_off_the_site_Å": 0.03, "height_over_the_clean_face's_outermost_atoms_Å": 0.03, "nearest_neighbours_Å": {"Ir": [2.64, 2.64, 2.67, 2.67, 2.72, 2.76, 2.76]}, "bader_charge_e": 0.05, "largest_move_of_a_film_atom_Å": 0.03, "it_and_its_neighbours_Å": "Rh 0.00 0.00 0.03; Ir 0.93 0.99 -2.23; Ir -0.79 -1.11 -2.23; Ir -0.81 2.43 -0.72; Ir -2.54 0.31 -0.72; Ir 1.79 -1.47 -1.40; Ir 1.73 2.15 -0.01; Ir -1.76 -2.12 -0.01"}}, {"site_under_the_outermost_atoms_Å": 0.7, "the_guest_lies": "in the site", "formation_energy_eV": {"rev-vdW-DF2": -0.1, "RPBE": -0.09, "BEEF-vdW": -0.1, "r²SCAN+rVV10": -0.08, "range": "0.02 eV, of values near zero", "signs": "agree"}, "energy_over_that_at_4.6_Å_eV": {"rev-vdW-DF2": -0.03, "RPBE": -0.02, "BEEF-vdW": -0.05, "r²SCAN+rVV10": 0.0, "range": "0.05 eV, of values near zero", "signs": "too near zero to tell"}, "in_rev-vdW-DF2": {"move_off_the_site_Å": 0.03, "height_over_the_clean_face's_outermost_atoms_Å": -0.69, "nearest_neighbours_Å": {"Ir": [2.65, 2.65, 2.69, 2.69, 2.7, 2.7, 2.74, 2.74, 2.75]}, "bader_charge_e": 0.1, "largest_move_of_a_film_atom_Å": 0.03, "it_and_its_neighbours_Å": "Rh 0.00 0.00 -0.69; Ir 0.82 -2.42 -0.01; Ir 2.54 -0.32 -0.01; Ir -2.57 0.33 -1.39; Ir -0.84 2.46 -1.39; Ir 0.86 1.05 -3.03; Ir -0.86 -1.06 -3.03; Ir -1.72 -2.13 -0.72; Ir 1.74 2.11 -0.72; Ir 1.75 -1.43 -2.25"}}, {"site_under_the_outermost_atoms_Å": 2.2, "the_guest_lies": "in the site", "formation_energy_eV": {"rev-vdW-DF2": -0.14, "RPBE": -0.12, "BEEF-vdW": -0.11, "r²SCAN+rVV10": -0.14, "range": "0.03 eV, 24% of their mean size", "signs": "agree"}, "energy_over_that_at_4.6_Å_eV": {"rev-vdW-DF2": -0.06, "RPBE": -0.05, "BEEF-vdW": -0.06, "r²SCAN+rVV10": -0.06, "range": "0.01 eV, of values near zero", "signs": "agree"}, "in_rev-vdW-DF2": {"move_off_the_site_Å": 0.02, "height_over_the_clean_face's_outermost_atoms_Å": -2.27, "nearest_neighbours_Å": {"Ir": [2.64, 2.64, 2.68, 2.7, 2.7, 2.73, 2.73, 2.73, 2.75, 2.75, 2.76, 2.76]}, "bader_charge_e": 0.14, "largest_move_of_a_film_atom_Å": 0.02, "it_and_its_neighbours_Å": "Rh 0.00 0.00 -2.27; Ir -0.94 -0.99 -0.01; Ir 0.79 1.12 -0.01; Ir 1.71 -1.40 -3.78; Ir 0.85 1.07 -4.59; Ir -0.88 -1.05 -4.59; Ir -1.74 1.42 -0.72; Ir -1.73 -2.12 -2.25; Ir 1.73 2.12 -2.25; Ir 0.85 -2.46 -1.36; Ir 2.58 -0.34 -1.36; Ir -0.89 2.49 -3.03; Ir -2.62 0.38 -3.03"}}, {"site_under_the_outermost_atoms_Å": 4.6, "the_guest_lies": "in the site", "formation_energy_eV": {"rev-vdW-DF2": -0.07, "RPBE": -0.07, "BEEF-vdW": -0.06, "r²SCAN+rVV10": -0.08, "range": "0.02 eV, of values near zero", "signs": "agree"}, "in_rev-vdW-DF2": {"move_off_the_site_Å": 0.0, "height_over_the_clean_face's_outermost_atoms_Å": -4.59, "nearest_neighbours_Å": {"Ir": [2.71, 2.71, 2.72, 2.72, 2.72, 2.73, 2.73, 2.73, 2.73, 2.73, 2.73, 2.74]}, "bader_charge_e": 0.1, "largest_move_of_a_film_atom_Å": 0.01, "it_and_its_neighbours_Å": "Rh 0.00 0.00 -4.59; Ir -0.85 -1.07 -2.25; Ir 0.88 1.05 -2.25; Ir 1.73 -1.41 -6.14; Ir -0.85 -1.06 -6.95; Ir 0.87 1.05 -6.95; Ir -0.87 2.47 -5.37; Ir -2.59 0.35 -5.37; Ir 2.59 -0.35 -3.78; Ir 0.86 -2.46 -3.78; Ir -1.73 -2.11 -4.59; Ir 1.73 2.12 -4.59; Ir -1.74 1.42 -3.03"}}], "run_times": ["rev-vdW-DF2 single points on a crystal at several volumes in VASP, 2 runs (1 atoms): 359 to 361 s each on 16 vCPUs (AMD EPYC).", "RPBE single points on a crystal at several volumes in VASP, 2 runs (1 atoms): 28 to 35 s each on 16 vCPUs (AMD EPYC, Intel Xeon).", "BEEF-vdW single points on a crystal at several volumes in VASP, 2 runs (1 atoms): 226 to 242 s each on 16 vCPUs (Intel Xeon).", "r²SCAN+rVV10 single points on a crystal at several volumes in VASP, 2 runs (1 atoms): 80 to 82 s each on 16 vCPUs (AMD EPYC).", "a search with the learned potential PET-MAD, 5 runs (56 atoms): 38 to 58 s each on 16 vCPUs (AMD EPYC, Intel Xeon).", "rev-vdW-DF2 relaxation of a slab in VASP, with the learned potential PET-MAD choosing the steps, 6 runs (56 atoms): 751 to 1,118 s each on 16 vCPUs (AMD EPYC).", "rev-vdW-DF2 single point on a slab in VASP, with Bader's charges by critic2, 10 runs (56 atoms): 548 to 1,628 s each on 16 vCPUs (AMD EPYC, Intel Xeon).", "RPBE, BEEF-vdW and r²SCAN+rVV10 single points on a slab in VASP, 5 runs (56 atoms): 1,756 to 2,842 s each on 16 vCPUs (AMD EPYC, Intel Xeon).", "rev-vdW-DF2 test for spin in VASP, 5 runs (56 atoms): 1,309 to 2,380 s each on 16 vCPUs (AMD EPYC, Intel Xeon)."]}